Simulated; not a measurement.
{"formula": "MgZn5", "space_group": "P6/mmm", "property": "electric field gradients and quadrupole couplings", "method": {"name": "r²SCAN", "program": "dft", "known_error": "In our tests on 74 crystals, 83 quadrupole couplings of various elements lay typically 10% from the measured ones, and within 25% four times in five, though small ones can be far off."}, "notes": ["The gradients are for atoms at rest. Vzz is the tensor's principal value of largest size. A coupling is the size of eQVzz/h, for the isotope's tabulated quadrupole moment Q (Stone, IAEA, INDC(NDS)-0833, 2021). A site's number counts its element's sites in the structure's order."], "caution": "Some of these results are doubtful; see the notes after them.", "structure": {"cell": {"a": 5.117, "c": 4.201}, "sites": [["Mg", "1a", 0, 0, 0], ["Zn", "2c", "1/3", "2/3", 0], ["Zn", "3g", 0.5, 0, 0.5]], "relaxed_in": "r²SCAN", "starting_structure": "a calculated one from the Alexandria database"}, "values": {"sites": {"Mg": {"Vzz_1e21_V_per_m2": 0.76, "asymmetry": 0.0, "isotope": "25Mg", "quadrupole_coupling_size_MHz": 3.65, "highest_NQR_line_MHz": 1.09}, "Zn1": {"Vzz_1e21_V_per_m2": -3.23, "asymmetry": 0.0, "Vzz_axis": "along c", "isotope": "67Zn", "quadrupole_coupling_size_MHz": 9.52, "highest_NQR_line_MHz": 2.86}, "Zn2": {"Vzz_1e21_V_per_m2": 2.66, "asymmetry": 0.15, "Vzz_axis": "at right angles to c", "isotope": "67Zn", "quadrupole_coupling_size_MHz": 7.84, "highest_NQR_line_MHz": 2.34}}}, "ground_state": {"method": "r²SCAN", "program": "dft", "energy_above_hull_meV_per_atom": 58, "magnetic_order": "none"}, "notes_on_the_results": {"notes": ["At Zn2, a coarser mesh of k-points changes the gradient by 5%.", "At Mg, a coarser mesh of k-points may change the gradient by up to a quarter, or by 0.04 × 10²¹ V/m² where it is small.", "The remaining notes are on the crystal's structure and ground state.", "The crystal's relaxation began in space group P-62m with 6 atoms in the primitive cell, and ended within 0.03 Å of the higher symmetry of space group P6/mmm."]}, "run_times": {"this_property": ["r²SCAN single point with electric field gradients, 2 runs (6 atoms): 50 s (2,205 k-points) and 94 s (5,120 k-points) on 4 vCPUs (Intel Xeon)."]}}